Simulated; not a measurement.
{"formula": "TmMg2", "space_group": "P6_3/mmc", "property": "Bader charges", "method": {"name": "r²SCAN, with Bader's analysis of the density", "program": "our DFT code", "known_error": "In our tests on ten compounds of lanthanides with 4f in the core, our DFT code's charge on the lanthanide was 0.03 to 0.08 e higher than VASP's, and no other element's differed by more."}, "notes": ["A Bader charge is not an oxidation state: in a salt it's usually smaller, and in an alloy it also counts how the atoms share the space.", "Our own script averages the atoms' charges, and gives any maximum of the density on a bond between two like atoms of a non-metal or metalloid to those atoms.", "Electrons between the atoms, as in an electride, count as an atom's unless the density has a maximum there.", "The remaining notes are on the crystal's structure and ground state.", "Tm is calculated as trivalent, with its 4f electrons held in the core, so their moment and levels are left out. Its PAW file is pslibrary's, regenerated with an added f projector that was set by agreement with VASP."], "caution": "Some of these results are doubtful; see the notes after them.", "values": {"mean_charges_e": {"Tm": 0.88, "Mg": null}, "mean_basin_volumes_Å3": {"Tm": 25.3, "Mg": 19.3}, "electrons_outside_the_atoms_per_formula_unit": null}, "structure": {"cell": {"a": 5.981, "c": 9.737}, "sites": [["Tm", "4f", "1/3", "2/3", 0.0634], ["Mg", "2a", 0, 0, 0], ["Mg", "6h", 0.829, 0.658, 0.25]], "relaxed_in": "r²SCAN", "starting_structure": "a calculated one from the Materials Project"}, "ground_state": {"method": "r²SCAN", "program": "our DFT code", "energy_above_hull_meV_per_atom": 0, "magnetic_order_without_4f_moments": "none"}, "notes_on_the_results": {"notes": ["The density has maxima away from the nuclei, whose 1.23 electrons per formula unit belong to no atom.", "Some are so faint that a small change of the density could remove them. Mg has +0.18 e with them and about −0.44 without, so its charge is not settled.", "The basins leave out 15% of the cell, where the density is under 0.001 electrons per bohr³ or belongs to no atom."]}, "run_times": {"this_property": ["Our DFT code, r²SCAN single point with Bader charges (12 atoms, 405 k-points): 81 s on 4 vCPUs (AMD EPYC)."]}}